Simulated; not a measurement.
{"formula": "Cu2CdSnSe2S2", "space_group": "C2", "property": "point defect", "of": {"defect": "In on Cd's site"}, "method": {"name": "HSE06 supercell at one k-point, with the atoms held where r²SCAN left them after a search in PBEsol, and corrected for its size", "program": "VASP 6.6.1, with our DFT code for the band gap and the permittivities, and pydefect 0.10.1 for the correction"}, "notes": ["A shallow level's depth isn't the hybrid's own, since the model takes its mass and permittivity from the study in r²SCAN.", "The remaining notes are on the crystal's structure and ground state.", "r²SCAN puts Cu's and Ag's filled d levels too high, so such a compound's gap is typically 0.6 to 1.1 eV too narrow, and can close."], "caution": "Some of these results are doubtful; see the notes after them.", "structure": {"cell": {"a": 12.514, "b": 5.706, "c": 5.722, "beta": 116.73}, "sites": [["Cu", "4c", 0.2497, 0, 0.7203], ["Cd", "2a", 0, 0.992, 0], ["Sn", "2b", 0, 0.5105, 0.5], ["Se", "4c", 0.143, 0.2598, 0.8858], ["S", "4c", 0.1374, 0.7453, 0.3945]], "relaxed_in": "r²SCAN", "starting_structure": "a calculated one from the Open Quantum Materials Database"}, "values": {"host_band_gap_eV": 0.86, "stable_charges": [1, 0], "transition_levels": [{"charges": "+1/0", "above_valence_band_eV": 0.86, "below_conduction_band_eV": 0.0, "kind": "shallow donor"}]}, "ground_state": {"method": "r²SCAN", "program": "our DFT code", "energy_above_hull_meV_per_atom": 16, "magnetic_order": "none"}, "notes_on_the_results": {"notes": ["Charges from +1 to −1 were calculated, in a supercell of 48 atoms whose images lie 10.6 Å apart. There, at one mean-value k-point, away from Γ, VASP relaxed ten defect structures with PBEsol, and then, with r²SCAN, the best at each charge that the defect held. A relaxation stops, often at its first step in the second functional, once it is predicted to gain under 4 meV more in the first or 8 meV in the second, and that gain is counted. One that runs out of steps may have up to 50 meV left. The size correction (after Kumagai and Oba) uses a static permittivity of 12.2 to 12.8 by axis, from our DFT code's perturbation theory with r²SCAN. That functional gives this crystal a direct gap of only 0.12 eV, so the permittivity is a rough one, from a coarse k-mesh that avoids the points of high symmetry.", "VASP then ran HSE06 on two of the defect's structures and on the perfect cell, with the atoms held. Those are the states that were stable in r²SCAN or might become so, and the hybrid hasn't tested any other charge. The valence-band top is the perfect cell's highest level, moved by r²SCAN's step from its k-point to the true top, and the gap of 0.9 eV is HSE06's by our DFT code. These values leave out spin–orbit coupling, which hardly changes the ground state's gap.", "As the Fermi level rises through the gap, the defect's charge goes from +1 to 0. (+1/0) is shallow: no deeper state of its electron was found, and a hydrogen-like model with a calculated band mass of 0.091 free-electron masses binds it by under 0.01 eV. No negative state was found to be stable in the gap.", "Counting from the valence-band top, the study from r²SCAN's energies, in the same gap, has (+1/0) shallow, under 0.01 eV from the conduction-band bottom by a hydrogen-like model.", "At a charge of +1, it has 2 S at 2.51 Å and 2 Se at 2.60 Å, where Cd had 2 S at 2.56 Å and 2 Se at 2.65 Å.", "At a charge of −1 the extra electrons spread widely from each of the search's usual starting structures that settled in PBEsol, whose conduction band lies too low. So four distorted starting structures were relaxed again at a k-point where that band lies 0.13 eV higher. None gave a settled structure with those electrons localised in the gap. A DX centre isn't ruled out.", "With so narrow a gap in r²SCAN the bands are far from parabolic, so the band mass is rough, and so is a shallow level's depth. Only the nearest neighbours are listed, so longer bonds may be left out."], "on_the_method": {"known_error": "Twenty donors' levels were 0.13 eV from measured ones on average, but the eight deeper than 0.1 eV were 0.3 off and the worst 1.2."}}, "run_times": {"this_property": ["Our DFT code, r²SCAN single point (8 atoms, 48 k-points): 10 s on 4 vCPUs (AMD EPYC).", "Our DFT code, HSE06 single point with band energies, 2 runs (8 atoms, 75 k-points): 2.0 min (bands at 1 k-point) and 2.0 min (bands at 5 k-points) on 16 vCPUs (AMD EPYC).", "Our DFT code, HSE06 single point (8 atoms, 75 k-points): 82 s on 16 vCPUs (AMD EPYC).", "Our DFT code, r²SCAN single point with band energies (8 atoms, 5×5×5 k-mesh, bands at 4 k-points): 16 s on 4 vCPUs (AMD EPYC).", "Our DFT code, r²SCAN DFPT permittivity and Born charges with their ground state (8 atoms, 48 k-points): 2.9 min on 16 vCPUs (AMD EPYC).", "Our DFT code, r²SCAN DFPT Γ-point phonons with their ground state (8 atoms, 48 k-points): 16 min on 16 vCPUs (AMD EPYC).", "pydefect, finite-size charge corrections, 10 runs: 2 s each on 4 vCPUs (AMD EPYC), summing to 20 s.", "Its runs, timed or not, include those on the perfect crystal, and the semilocal search for the defect's structures."]}}